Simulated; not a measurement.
{"formula": "V3Te4", "space_group": "C2/m", "property": "orbital make-up of the electronic states", "method": {"name": "r²SCAN, with Löwdin's projections of the states", "program": "our DFT code", "known_error": "In our tests on 61 crystals, our DFT code and VASP agreed within 0.05 eV on a centre and 1 point on a share nine times in ten, but another choice of orbitals often changes a share by 10 to 60% of itself, and typically moves a centre by 0.1 eV, or by 0.3 for an early metal's d and 0.7 for a metal's p."}, "notes": ["Our DFT code projects the states on free atoms' orbitals, made orthogonal by Löwdin's method, and our own script averages over energy, so counts and shares are approximate.", "A shell's centre is the mean energy of the middle 80% of its filled states, over all its element's atoms, and its marks are the means around their 10% and 90% points. Its count includes its share of the bonds, so a formally empty shell has one too.", "Energies are from the Fermi level, and states are counted down to −17 eV. A shell may have gaps between its marks, so its centre is a mean and needn't be a level. Weight in a distant band can pull a mark far out, and the centre too.", "Densities of states are of both spins, and are converged to about 5%, except beside narrow peaks and in dips. Those at the Fermi level are averaged over about 0.1 eV, so beside a steep edge they take in its tail.", "The rest of the states lies in shells that aren't named, such as most elements' outer s, or in no orbital, as between the atoms. Most metals' empty p shells aren't projected on, so their neighbours' counts and shares take in part of that weight.", "These states are calculated without spin–orbit coupling, which would split Te 5p.", "The remaining notes are on the crystal's structure and ground state.", "r²SCAN can give a metal moments that are too large, or that the real one lacks, and can choose the wrong order.", "r²SCAN's large moments on V made several metals' volumes over 5% too large in our tests."], "caution": "The crystal's structure or ground state is in some doubt; see the notes after the results.", "values": {"filled_shells": {"V 3d": {"electrons_per_atom": 3.8, "centre_eV": -1.6, "lower_mark_eV": -3.8, "upper_mark_eV": -0.4}, "Te 5s": {"electrons_per_atom": 1.8, "centre_eV": -11.47, "lower_mark_eV": -12.3, "upper_mark_eV": -9.6}, "Te 5p": {"electrons_per_atom": 4.5, "centre_eV": -3.14, "lower_mark_eV": -5.0, "upper_mark_eV": -1.4}}, "states_at_the_fermi_level_per_eV_per_atom": 0.61, "mean_states_per_eV_per_atom_in_ranges_from_the_fermi_level": {"−1.5 to 0 eV": 0.79, "−0.3 to 0 eV": 0.5, "0 to 0.3 eV": 0.47, "0 to 1.5 eV": 0.47}, "shares_at_the_fermi_level_percent": {"V 3d": 75, "Te 5p": 20, "Te 5s": 2, "the rest": 3}, "states_at_the_fermi_level_per_eV_per_atom_of_its_element": {"V 3d": 1.07, "Te 5s": 0.016, "Te 5p": 0.21}}, "structure": {"cell": {"a": 14.044, "b": 3.995, "c": 6.932, "beta": 118.02}, "sites": [["V", "2a", 0, 0, 0], ["V", "4i", 0.2567, 0, 0.2873], ["Te", "4i", 0.1134, 0, 0.4518], ["Te", "4i", 0.3647, 0, 0.0253]], "relaxed_in": "r²SCAN", "starting_structure": "a measured one from the Crystallography Open Database"}, "ground_state": {"method": "r²SCAN", "program": "our DFT code", "energy_above_hull_meV_per_atom": 0, "magnetic_order": "ferromagnetic", "kind_of_order_is_decided_in_this_method": false}, "notes_on_the_results": {"notes": ["Within 1.5 eV of the Fermi level the density of states, per eV and atom and averaged over about 0.1 eV, is highest (1.23) at −0.95 eV. Within 1.5 eV of the Fermi level it is lowest (0.29) at +0.70 eV.", "The remaining notes are on the crystal's structure and ground state.", "Its volume ends 10% larger and its cell's b ends 8% longer than in the measured structure from which it began, which is beyond the usual error.", "Learned potentials relaxed some other structures of this formula and put them higher, and DFT didn't calculate them, so one may still be lower.", "The magnetic order is undecided, since the lowest states are too close to rank with confidence."]}, "run_times": {"this_property": ["Our DFT code, r²SCAN single point with density of states (7 atoms, 486 k-points, 3,179-point k-mesh for the density of states, spin-polarised): 83 s on 16 vCPUs (AMD EPYC)."]}}